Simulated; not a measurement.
{"formula": "Ni2RuAl3", "space_group": "P4/mmm", "property": "relaxed structure and formation energy", "method": {"name": "r²SCAN", "program": "dft", "known_error": "On alloys and other crystals with few anions or none in our tests, it missed measured formation enthalpies by 0.05 eV per atom and volumes by 1.5% on average. Its competing phases and elements may have used any of our builds. Put on one zero, their energies agreed within 0.13 meV per atom in nine of ten, but about one magnetic run in fifty ended in another state."}, "notes": ["A learned potential took the relaxation's first steps, and DFT finished it. No distortion of lower symmetry was looked for, except any that an order of spins or orbitals brings, so the crystal may be unstable against one.", "The hull is built from a list of measured and predicted phases of these elements, in the same method. Most of those were relaxed by a learned potential and then loosely by DFT, which in a few left the potential's cell as it was.", "In our tests the cohesive energies of 22 transition metals missed by 0.4 eV per atom on average, and a compound carries its elements' errors in proportion.", "The states at the Fermi level are averaged over about 0.1 eV.", "A label such as Al1 counts that element's sites, in the structure's order.", "The formation energy is relative to ferromagnetic fcc Ni, hcp Ru and fcc Al.", "Our list of phases has no other structure of this formula, so none was compared."], "structure": {"cell": {"a": 2.969, "c": 8.393}, "sites": [["Ni", "2g", 0, 0, 0.3412], ["Ru", "1a", 0, 0, 0], ["Al", "1d", 0.5, 0.5, 0.5], ["Al", "2h", 0.5, 0.5, 0.1685]], "relaxed_in": "r²SCAN", "before_relaxation": {"source": "a calculated one from the Alexandria database", "space_group": "P4/mmm", "cell": {"a": 3, "c": 8.446}, "sites": [["Ni", "2g", 0, 0, 0.341], ["Ru", "1a", 0, 0, 0], ["Al", "1d", 0.5, 0.5, 0.5], ["Al", "2h", 0.5, 0.5, 0.1686]]}}, "values": {"formation_energy_eV_per_atom": -0.711, "energy_above_hull_meV_per_atom": 33, "cohesive_energy_eV_per_atom": 5.11, "band_gap_eV": 0.0, "states_at_fermi_level_per_eV_per_atom": 0.32, "unenhanced_sommerfeld_coefficient_mJ_per_K2_per_mol_of_atoms": 0.76, "density_g_per_cm3": 6.72, "volume_Å3_per_atom": 12.33, "magnetic_order": "none", "dimensions_of_bonding": 3, "is_polar": false, "nearest_neighbours_Å": {"Ni–Al": 2.49, "Ru–Al": 2.53}, "neighbours": {"Ni": "8 Al (4 at 2.49 and 4 at 2.55 Å), 5 Ni (1 at 2.67 and 4 at 2.97 Å) and 1 Ru at 2.86 Å", "Ru": "8 Al at 2.53 Å, 2 Ni at 2.86 Å and 4 Ru at 2.97 Å", "Al1": "8 Ni at 2.49 Å and 2 Al at 2.78 Å", "Al2": "4 Ru at 2.53 Å, 4 Ni at 2.55 Å and 6 Al (1 at 2.78, 1 at 2.83 and 4 at 2.97 Å)"}, "lowest_mixture_of_other_formulas": [{"formula": "NiRuAl2", "space_group": "P4/mmm", "share_of_atoms": 0.667, "formation_energy_eV_per_atom": -0.778, "structure_is_from": "OQMD"}, {"formula": "NiAl", "space_group": "Pm-3m", "share_of_atoms": 0.333, "formation_energy_eV_per_atom": -0.676, "structure_is_from": "the Materials Project"}], "energy_above_that_mixture_meV_per_atom": 33}, "notes_on_the_results": {"notes": ["No lower state came from starting with parallel or opposed spins."]}, "run_times": {"relaxation_and_ground_state": ["The learned potential PET-OMat, first guess at the structure, which DFT may not use (6 atoms): 11 s on 4 vCPUs (AMD EPYC).", "r²SCAN single point, 13 runs: from 6 s (6 atoms, 128 k-points, spin-polarised) to 19 s (12 atoms, 288 k-points, spin-polarised, light settings) on 4 vCPUs (AMD EPYC), summing to 2.2 min.", "r²SCAN relaxation (6 atoms, 486 k-points, 5 steps): 10 s on 4 vCPUs (AMD EPYC).", "r²SCAN single point with band energies (6 atoms, 588 k-points, bands at 278 k-points): 9 s on 4 vCPUs (AMD EPYC).", "Together these used 11 vCPU-minutes."]}}